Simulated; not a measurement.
{"formula": "C2H6Cl3O2Ta", "space_group": "P-1", "property": "Bader charges", "method": {"name": "r²SCAN+rVV10, with Bader's analysis of the density", "program": "our DFT code", "known_error": "In our tests on over 100 crystals, our DFT code's and VASP's mean charges of an element differed by 0.01 e in the median, and by about 0.3 e at most, in perchlorates, where our DFT code's match a calculation with all the electrons."}, "notes": ["Sites are numbered by element in the order of the structure's list, and are given only where an element's atoms differ by 0.05 e or more.", "A Bader charge is not an oxidation state: in a salt it's usually smaller, and in an alloy it also counts how the atoms share the space.", "Our own script averages the atoms' charges, and gives any maximum of the density on a bond between two like atoms of a non-metal or metalloid to those atoms.", "The values leave out spin–orbit coupling.", "The remaining notes are on the crystal's structure and ground state.", "In a crystal of molecules, the gap in r²SCAN+rVV10 was typically 35 to 45% narrower than by G₀W₀ in our tests."], "structure": {"cell": {"a": 8.13, "b": 8.972, "c": 10.435, "alpha": 76.77, "beta": 89.62, "gamma": 84.45}, "sites": [["Ta", "2i", 0.0462, 0.3034, 0.0297], ["Ta", "2i", 0.4422, 0.6938, 0.4482], ["H", "2i", 0.0399, 0.4033, 0.3166], ["H", "2i", 0.0049, 0.8769, 0.6253], ["H", "2i", 0.0881, 0.9612, 0.3185], ["H", "2i", 0.1, 0.4277, 0.7268], ["H", "2i", 0.1641, 0.6079, 0.7418], ["H", "2i", 0.2148, 0.0947, 0.3628], ["H", "2i", 0.3254, 0.4051, 0.2823], ["H", "2i", 0.3983, 0.0785, 0.8331], ["H", "2i", 0.3837, 0.5894, 0.2016], ["H", "2i", 0.4067, 0.9136, 0.0897], ["H", "2i", 0.4278, 0.0526, 0.1854], ["H", "2i", 0.4745, 0.5777, 0.7881], ["C", "2i", 0.0606, 0.5376, 0.7499], ["C", "2i", 0.0969, 0.0815, 0.3191], ["C", "2i", 0.4275, 0.477, 0.2618], ["C", "2i", 0.4673, 0.9362, 0.1754], ["O", "2i", 0.0012, 0.5116, 0.8839], ["O", "2i", 0.0862, 0.1687, 0.188], ["O", "2i", 0.4206, 0.8305, 0.2888], ["O", "2i", 0.4926, 0.494, 0.3861], ["Cl", "2i", 0.0631, 0.1521, 0.875], ["Cl", "2i", 0.162, 0.6475, 0.448], ["Cl", "2i", 0.24, 0.7254, 0.9568], ["Cl", "2i", 0.2756, 0.2644, 0.5512], ["Cl", "2i", 0.3284, 0.339, -0.0009], ["Cl", "2i", 0.3819, 0.85, 0.5966]], "relaxed_in": "r²SCAN+rVV10", "starting_structure": "a measured one from the Crystallography Open Database"}, "values": {"mean_charges_e": {"Ta": 2.8, "H": 0.08, "C": 0.42, "O": -1.16, "Cl": -0.59}, "charges_of_unlike_sites_e": {"C1": 0.39, "C2": 0.44, "C3": 0.4, "C4": 0.44, "O1": -1.2, "O2": -1.12, "O3": -1.12, "O4": -1.21}, "mean_basin_volumes_Å3": {"Ta": 10.2, "H": 6.2, "C": 9.2, "O": 13.0, "Cl": 30.5}}, "ground_state": {"method": "r²SCAN+rVV10", "program": "our DFT code", "energy_above_hull_meV_per_atom": 103, "magnetic_order": "none"}, "run_times": {"this_property": ["Our DFT code, r²SCAN+rVV10 single point with Bader charges (56 atoms, 60 k-points): 39 s on 16 vCPUs (Intel Xeon)."]}}